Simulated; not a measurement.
{"formula": "MgCdIn4S8", "space_group": "R3m", "property": "effective masses", "method": {"name": "r²SCAN without spin–orbit coupling or phonons, as the bare bands' conductivity masses, averaged over each edge's carriers at 300 K", "program": "The DFT code and BoltzTraP2 26.3.1", "known_error": "In our tests against HSE06 with spin–orbit coupling, r²SCAN's mean masses were 8% off for the electrons of 12 semiconductors and 13% off for the holes of nine, which were mostly too light."}, "notes": ["A carrier's mass is the harmonic mean over directions.", "The distance to the next band is the least at one k-point, among the states within 0.1 eV of the edge.", "Coordinates of k are in the reciprocal axes of the conventional cell.", "The remaining notes are on the crystal's structure and ground state.", "The gap in r²SCAN is typically 20 to 30% too narrow, by our tests."], "structure": {"cell": {"a": 7.692, "c": 18.664}, "sites": [["Mg", "3a", 0, 0, 0], ["Cd", "3a", 0, 0, 0.3787], ["In", "3a", 0, 0, 0.6176], ["In", "9b", 0.1711, 0.8289, 0.8295], ["S", "3a", 0, 0, 0.2412], ["S", "3a", 0, 0, 0.7536], ["S", "9b", 0.1528, 0.8472, 0.0829], ["S", "9b", 0.1797, 0.8203, 0.5783]], "relaxed_in": "r²SCAN", "starting_structure": "a calculated one from the Alexandria database"}, "values": {"electron_mass_mₑ": 0.16, "electron_masses_by_direction_mₑ": {"in the ab plane": 0.17, "along c": 0.15}, "electron_density_of_states_mass_mₑ": 0.15, "effective_density_of_conduction_states_at_300_K_per_cm3": 1.5e+18, "conduction_bottom_at": "Γ", "distance_to_the_next_conduction_band_eV": 0.84, "hole_mass_mₑ": 1.8, "hole_masses_by_direction_mₑ": {"in the ab plane": 1.8, "along c": 1.8}, "hole_density_of_states_mass_mₑ": 8.9, "effective_density_of_valence_states_at_300_K_per_cm3": 6.6e+20, "valence_top_at": "near k = (0.23, 0, 1.13)", "distance_to_the_next_valence_band_eV": 0.0}, "ground_state": {"method": "r²SCAN", "program": "dft", "energy_above_hull_meV_per_atom": 10, "magnetic_order": "none"}, "run_times": {"this_property": ["r²SCAN single point with band energies, 2 runs (14 atoms, 3×3×3 k-mesh): 10 s (bands at 1 k-point) and 18 s (bands at 32 k-points) on 4 vCPUs (Intel Xeon).", "r²SCAN single point with band energies, 5 runs (14 atoms, 3×3×3 k-mesh): from 10 s (bands at 236 k-points) to 35 s (bands at 320 k-points) on 16 vCPUs, summing to 99 s.", "BoltzTraP2, band interpolation and Boltzmann transport (14 atoms, 9 bands, 680 irreducible k-points): 15 s on 4 vCPUs (AMD EPYC).", "Together these used 29 vCPU-minutes."]}}